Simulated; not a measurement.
{"material": "amorphous SiO₂/largely crystalline HfO₂ with an oxide layer of 75% W and 25% Nb", "family": "dipole layers between amorphous silica and largely crystalline hafnia", "design": {"dopant": "W", "codopant": "Nb", "share": 25}, "added_cations_1e14_per_cm2": {"Nb": 1.81, "W": 5.44}, "method": "Learned potentials made this structure. NEP89 quenched the two films, and PET-MAD relaxed them, and then, with every mass set to 25 u, melted the middle of the stack at 5000 K, held it at 3200 K for 4.5 ps, cooled it to 1400 K in 9 ps and then to 100 K, and relaxed it. r²SCAN at 500 eV (PAW, Γ point, dipole correction) then relaxed it for up to 12 steps, towards 0.12 eV/Å. Atoms tagged 0 stayed where the potentials put them, and those tagged 2 moved as one body. The undoped stacks' and crystalline oxides' values were calculated beforehand in the DFT code, with the same PAW files. A threshold shift is the vacuum step of a blank, which is the same stack with a layer of HfO₂, less this stack's.", "check_against_measurements": "This method missed its check: for six elements, differences between mean shifts were 0.32 V off, where 0.25 was allowed and predicting no change gives 0.44. That supports a large change's direction, and not its size. The other quantities are unchecked. No measured shift was compared for Nb. No measured shift was compared for W.", "limits": "There is no silicon channel, gate metal or fixed charge, and the layer was put at the interface by hand. The potentials have no explicit long-range electrostatics. PET-MAD's energies favour large dipoles more than r²SCAN's do, so it probably exaggerates differences between layers. The slab's free faces can set its gap. The melt's height is fixed by an assumed volume for each oxide, which the added thickness mostly repeats.", "note": "This is one small glass. Its step scatters from glass to glass by 0.6 to 1.2 V, depending on the layer, so only the mean of many is a prediction. A state's shares are as the DFT code divides it among the atoms, and another division would give other shares.", "zero_of_the_shifts": "The blank only adds HfO₂ to HfO₂, which should shift nothing, yet its vacuum step lies 0.26 ± 0.05 V from that of the stack with no layer, for an unknown cause. So the zero of these shifts is unsure by about that much, and those from the blank were mostly more negative than the measured ones. This layer's mean shift is negative from the blank and positive from the stack with no layer, so the calculation doesn't show which way it moves a threshold.", "threshold_shift_of_all_cells_V": {"mean": -0.154, "standard_error": 0.077, "cells": 127, "mean_from_the_stack_with_no_layer": 0.11}, "r2SCAN": {"vacuum_step_hafnia_less_silica_eV": -0.518, "slab_gap_eV": 2.964, "highest_filled_state_shares": {"O": 0.95, "Si": 0.0, "Hf": 0.04, "W": 0.0, "Nb": 0.0}, "lowest_empty_state_shares": {"O": 0.38, "Si": 0.01, "Hf": 0.04, "W": 0.51, "Nb": 0.06}, "threshold_shift_V": -0.847, "largest_force_left_eV_per_angstrom": 0.082, "dopants": {"Nb": {"effective_coordination_number": 4.68, "oxygen_bond_angstrom": 1.914, "share_of_its_oxygens_on_Si": 0.33, "share_of_its_oxygens_on_Hf": 0.22}, "W": {"effective_coordination_number": 4.5, "oxygen_bond_angstrom": 1.829, "share_of_its_oxygens_on_Si": 0.15, "share_of_its_oxygens_on_Hf": 0.56}}, "Si_O_Si_bridges": 44, "oxygens_on_one_Si": 8, "O_O_bonds": 0}, "structure_from_the_learned_potentials": {"cell_angstrom": [10.5, 10.5, 31.0], "elements": "O O O O O Si Si O Si Si Si Si O O O O O O Si O O O Si O Si Si O Si Si O O O O O O Si O O O O Si O O O O Si Si Si O O O Si Si Si O O O O O O O Si O O O Si O O Si Si O O Hf O O O Hf Hf O O O O Hf O O Hf O O Hf O Hf O O O Hf O O O O O Hf Hf O O O O O O O Hf O O O O O O O Hf Hf Hf Hf O O O O O Hf O O Hf Hf O O Hf Hf O O Hf Hf O Hf Hf O O O O O O O O O O W O O W O W O O O O Nb W O Nb O O O O W O O O W", "tags": "0001110111010010110000111011001110100011000101001010110000100111100011111221121121211121112222111222211222222112111211222111222222121121121112211111111111111111111111111111111", "positions_angstrom": [[0.65, 7.372, 8.918], [7.923, 1.244, 9.147], [8.606, 9.774, 6.134], [1.898, 2.987, 13.62], [2.855, 10.297, 11.277], [8.152, 6.568, 10.173], [7.054, 9.508, 6.576], [7.126, 6.373, 11.398], [8.194, 2.779, 9.437], [5.822, 5.688, 12.056], [3.577, 5.791, 7.509], [3.552, 9.956, 12.691], [9.646, 9.429, 8.442], [1.666, 3.479, 5.582], [8.977, 7.922, 10.424], [0.365, 2.667, 7.68], [0.528, 4.282, 11.914], [2.348, 6.39, 11.661], [6.63, 6.561, 7.312], [2.725, 1.775, 7.203], [2.504, 6.864, 6.91], [7.392, 6.573, 8.756], [0.926, 2.431, 14.817], [1.185, 1.71, 11.466], [7.106, 3.185, 12.035], [6.426, 0.661, 8.884], [5.904, 0.314, 10.393], [9.596, 4.142, 11.273], [10.016, 9.482, 6.873], [9.395, 3.806, 5.809], [9.567, 2.87, 10.263], [9.231, 5.384, 10.319], [4.886, 0.338, 12.776], [0.58, 0.2, 6.69], [7.936, 7.568, 14.999], [1.262, 1.297, 7.693], [8.175, 3.65, 8.122], [7.003, 2.709, 5.883], [6.981, 3.31, 10.408], [4.687, 5.738, 10.922], [0.353, 3.848, 6.533], [1.536, 0.612, 9.122], [5.041, 6.431, 7.6], [1.892, 2.279, 16.119], [3.737, 4.37, 6.763], [2.567, 7.335, 13.001], [5.783, 1.675, 6.192], [3.136, 2.977, 6.198], [8.518, 3.858, 12.454], [4.432, 2.27, 5.465], [0.461, 0.9, 14.463], [7.929, 3.869, 6.536], [3.132, 5.373, 10.61], [1.46, 0.313, 10.688], [6.676, 9.743, 8.149], [6.801, 7.912, 6.407], [5.627, 1.62, 7.826], [6.175, 0.134, 5.75], [5.697, 6.624, 13.403], [0.434, 5.36, 7.15], [0.163, 8.031, 6.457], [10.246, 8.557, 9.656], [0.43, 9.546, 10.752], [5.957, 4.165, 12.616], [3.824, 8.346, 12.647], [0.928, 6.899, 7.363], [2.892, 5.455, 8.94], [7.207, 5.324, 6.425], [6.265, 0.292, 11.987], [1.681, 3.152, 12.029], [2.87, 3.831, 11.133], [2.953, 6.542, 14.407], [8.503, 5.131, 21.219], [1.525, 0.111, 23.522], [10.269, 8.216, 25.532], [6.731, 6.58, 21.818], [6.954, 7.869, 20.034], [3.272, 1.528, 24.006], [3.003, 8.961, 21.625], [10.349, 1.342, 21.851], [6.773, 0.158, 25.477], [1.257, 6.509, 19.851], [10.27, 6.776, 24.009], [7.566, 5.108, 17.008], [6.846, 2.43, 18.987], [10.233, 7.952, 20.08], [5.02, 7.891, 23.718], [3.237, 0.998, 21.915], [1.536, 10.443, 21.348], [8.51, 9.168, 19.807], [5.021, 9.364, 25.107], [8.532, 5.362, 23.523], [3.271, 0.159, 25.478], [8.518, 7.888, 23.721], [10.445, 2.715, 20.192], [10.186, 4.049, 21.718], [6.75, 3.96, 21.464], [6.767, 8.217, 25.535], [5.021, 2.642, 23.715], [6.773, 5.407, 25.478], [5.021, 4.114, 25.106], [1.331, 5.316, 21.464], [3.16, 7.756, 17.767], [10.274, 5.408, 25.482], [3.271, 5.409, 25.48], [3.272, 8.218, 25.533], [8.532, 0.111, 23.523], [1.524, 5.361, 23.523], [10.273, 0.156, 25.48], [3.261, 4.008, 18.746], [7.259, 10.352, 17.547], [8.522, 2.64, 23.72], [3.24, 6.288, 21.855], [1.468, 9.044, 19.709], [9.11, 4.076, 19.401], [1.521, 7.889, 23.722], [6.474, 7.515, 18.006], [9.453, 4.023, 17.068], [3.27, 6.779, 24.008], [6.769, 6.778, 24.009], [1.522, 9.364, 25.108], [10.271, 9.291, 21.64], [8.621, 6.654, 19.947], [9.873, 9.171, 15.097], [5.026, 0.115, 23.522], [10.273, 2.967, 25.53], [8.522, 9.363, 25.108], [6.77, 2.968, 25.531], [1.524, 2.639, 23.718], [1.524, 4.113, 25.107], [8.582, 10.436, 21.407], [3.274, 2.967, 25.532], [6.786, 9.366, 21.582], [5.103, 5.386, 21.255], [6.77, 1.53, 24.007], [1.838, 10.268, 16.73], [8.872, 1.261, 19.795], [8.525, 4.113, 25.107], [4.769, 9.931, 21.574], [6.983, 1.453, 21.841], [2.982, 7.685, 19.926], [10.273, 1.526, 24.006], [5.022, 5.364, 23.521], [10.23, 6.585, 21.868], [3.11, 1.975, 18.28], [4.789, 6.319, 16.337], [5.546, 8.895, 15.036], [4.999, 4.211, 17.755], [6.991, 9.41, 12.609], [0.399, 2.888, 18.048], [4.51, 3.477, 20.477], [9.976, 5.782, 16.239], [6.606, 8.139, 13.971], [2.789, 10.32, 14.046], [2.418, 5.174, 17.109], [8.387, 1.06, 17.961], [10.024, 0.522, 17.454], [2.968, 6.677, 16.351], [8.191, 2.455, 16.837], [1.785, 3.773, 20.22], [1.315, 7.776, 15.975], [9.85, 8.028, 17.949], [9.822, 7.604, 16.24], [6.03, 2.353, 20.5], [5.134, 0.802, 20.149], [1.174, 9.668, 14.877], [3.835, 5.772, 19.555], [1.16, 1.058, 19.585], [10.218, 3.347, 15.323], [4.932, 8.263, 20.215], [6.088, 5.736, 17.714], [7.081, 1.62, 12.429], [1.318, 8.298, 13.394], [6.34, 5.606, 19.557], [1.547, 1.29, 17.692]]}, "structure_after_r2SCAN": {"cell_angstrom": [10.5, 10.5, 31.0], "elements": "O O O O O Si Si O Si Si Si Si O O O O O O Si O O O Si O Si Si O Si Si O O O O O O Si O O O O Si O O O O Si Si Si O O O Si Si Si O O O O O O O Si O O O Si O O Si Si O O Hf O O O Hf Hf O O O O Hf O O Hf O O Hf O Hf O O O Hf O O O O O Hf Hf O O O O O O O Hf O O O O O O O Hf Hf Hf Hf O O O O O Hf O O Hf Hf O O Hf Hf O O Hf Hf O Hf Hf O O O O O O O O O O W O O W O W O O O O Nb W O Nb O O O O W O O O W", "tags": "0001110111010010110000111011001110100011000101001010110000100111100011111221121121211121112222111222211222222112111211222111222222121121121112211111111111111111111111111111111", "positions_angstrom": [[0.65, 7.372, 8.918], [7.923, 1.244, 9.147], [8.606, 9.774, 6.134], [1.853, 2.925, 13.561], [2.804, 10.352, 11.287], [8.12, 6.578, 10.192], [7.054, 9.508, 6.576], [7.084, 6.383, 11.419], [8.188, 2.781, 9.436], [5.786, 5.615, 12.013], [3.577, 5.791, 7.509], [3.484, 9.983, 12.701], [9.646, 9.429, 8.442], [1.666, 3.479, 5.582], [8.954, 7.928, 10.423], [0.365, 2.667, 7.68], [0.518, 4.318, 11.898], [2.34, 6.442, 11.44], [6.63, 6.561, 7.312], [2.725, 1.775, 7.203], [2.504, 6.864, 6.91], [7.392, 6.573, 8.756], [0.792, 2.271, 14.629], [1.098, 1.744, 11.402], [7.103, 3.144, 12.036], [6.426, 0.661, 8.884], [5.85, 0.34, 10.372], [9.581, 4.154, 11.274], [10.016, 9.482, 6.873], [9.395, 3.806, 5.809], [9.561, 2.898, 10.246], [9.194, 5.398, 10.339], [4.805, 0.394, 12.77], [0.58, 0.2, 6.69], [7.681, 7.461, 14.796], [1.262, 1.297, 7.693], [8.175, 3.65, 8.122], [7.003, 2.709, 5.883], [6.976, 3.295, 10.408], [4.704, 5.634, 10.838], [0.353, 3.848, 6.533], [1.536, 0.612, 9.122], [5.041, 6.431, 7.6], [1.716, 1.998, 15.93], [3.737, 4.37, 6.763], [2.512, 7.347, 12.786], [5.783, 1.675, 6.192], [3.136, 2.977, 6.198], [8.511, 3.828, 12.45], [4.432, 2.27, 5.465], [0.304, 0.784, 14.115], [7.929, 3.869, 6.536], [3.138, 5.332, 10.556], [1.409, 0.333, 10.682], [6.676, 9.743, 8.149], [6.801, 7.912, 6.407], [5.627, 1.62, 7.826], [6.175, 0.134, 5.75], [5.469, 6.534, 13.318], [0.434, 5.36, 7.15], [0.163, 8.031, 6.457], [10.231, 8.55, 9.658], [0.39, 9.565, 10.737], [5.948, 4.114, 12.605], [3.799, 8.374, 12.558], [0.928, 6.899, 7.363], [2.892, 5.455, 8.94], [7.207, 5.324, 6.425], [6.179, 0.296, 11.972], [1.643, 3.154, 11.987], [2.847, 3.814, 11.108], [2.767, 6.428, 14.102], [8.041, 4.765, 20.85], [1.05, -0.303, 23.139], [9.794, 7.802, 25.149], [6.284, 6.158, 21.439], [6.499, 7.476, 19.656], [2.797, 1.113, 23.623], [2.574, 8.566, 21.302], [9.872, 0.953, 21.481], [6.298, -0.257, 25.094], [0.799, 6.123, 19.469], [9.795, 6.362, 23.626], [7.147, 4.71, 16.628], [6.414, 2.031, 18.544], [9.782, 7.579, 19.724], [4.546, 7.476, 23.336], [2.788, 0.608, 21.52], [1.093, 10.032, 21.008], [8.045, 8.784, 19.433], [4.546, 8.95, 24.724], [8.057, 4.948, 23.14], [2.796, -0.256, 25.096], [8.043, 7.474, 23.338], [10.02, 2.343, 19.854], [9.712, 3.669, 21.346], [6.323, 3.549, 21.039], [6.292, 7.802, 25.152], [4.546, 2.228, 23.332], [6.298, 4.992, 25.095], [4.547, 3.699, 24.723], [0.875, 4.936, 21.088], [2.835, 7.448, 17.47], [9.799, 4.993, 25.099], [2.797, 4.994, 25.097], [2.797, 7.804, 25.15], [8.057, -0.304, 23.14], [1.049, 4.946, 23.14], [9.799, -0.258, 25.097], [2.773, 3.662, 18.337], [6.986, 10.023, 17.006], [8.047, 2.225, 23.337], [2.774, 5.901, 21.477], [1.045, 8.657, 19.384], [8.715, 3.705, 18.987], [1.046, 7.475, 23.339], [6.088, 7.134, 17.634], [9.107, 3.762, 16.799], [2.795, 6.364, 23.625], [6.294, 6.363, 23.626], [1.047, 8.949, 24.725], [9.8, 8.906, 21.274], [8.181, 6.268, 19.552], [9.647, 9.0, 14.753], [4.551, -0.3, 23.139], [9.798, 2.552, 25.147], [8.047, 8.948, 24.725], [6.295, 2.554, 25.148], [1.049, 2.225, 23.335], [1.049, 3.698, 24.724], [8.121, 10.057, 21.014], [2.799, 2.553, 25.149], [6.333, 8.963, 21.214], [4.648, 4.959, 20.875], [6.296, 1.115, 23.624], [1.521, 9.954, 16.476], [8.461, 0.881, 19.383], [8.05, 3.698, 24.724], [4.332, 9.546, 21.189], [6.522, 1.061, 21.431], [2.546, 7.293, 19.612], [9.798, 1.112, 23.623], [4.548, 4.949, 23.138], [9.759, 6.195, 21.489], [2.768, 1.574, 18.112], [4.426, 5.978, 15.979], [5.306, 8.818, 14.956], [4.538, 3.868, 17.388], [6.824, 9.365, 12.534], [0.13, 2.608, 17.75], [4.084, 3.084, 20.056], [9.526, 5.576, 16.022], [6.332, 8.085, 13.845], [2.693, 10.224, 14.053], [2.005, 4.908, 16.722], [8.035, 0.758, 17.528], [9.707, 0.279, 17.063], [2.618, 6.425, 16.038], [7.898, 2.177, 16.422], [1.369, 3.389, 19.916], [1.011, 7.483, 15.609], [9.524, 7.846, 17.607], [9.536, 7.4, 15.912], [5.588, 1.955, 20.062], [4.711, 0.397, 19.731], [0.923, 9.54, 14.593], [3.365, 5.367, 19.203], [0.72, 0.67, 19.271], [10.065, 3.167, 15.104], [4.486, 7.881, 19.846], [5.676, 5.358, 17.333], [7.062, 1.579, 12.416], [1.233, 8.292, 13.084], [5.873, 5.241, 19.185], [1.214, 0.969, 17.448]]}, "run_times": ["melt and quench of 2 cells with the learned potential PET-MAD, 64 runs (175 atoms): 2,221 to 6,387 s each on 4 vCPUs (AMD EPYC, Intel Xeon).", "r²SCAN relaxation, 128 runs (175 atoms): 112 to 1,471 s each on 16 vCPUs (AMD EPYC, Intel Xeon).", "HSE06 single point, 4 runs (175 atoms): 628 to 1,194 s each on 16 vCPUs (AMD EPYC, Intel Xeon)."]}